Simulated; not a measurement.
{"material": "amorphous SiO₂/largely crystalline HfO₂ with an oxide layer of 50% Al and 50% Eu", "family": "dipole layers between amorphous silica and largely crystalline hafnia", "design": {"dopant": "Eu", "codopant": "Al", "share": 50}, "added_cations_1e14_per_cm2": {"Al": 3.63, "Eu": 3.63}, "method": "Learned potentials made this structure. NEP89 quenched the two films, and PET-MAD relaxed them, and then, with every mass set to 25 u, melted the middle of the stack at 5000 K, held it at 3200 K for 4.5 ps, cooled it to 1400 K in 9 ps and then to 100 K, and relaxed it. r²SCAN in VASP at 420 eV (PAW, Γ point, dipole correction) then relaxed it for up to 12 steps, towards 0.12 eV/Å. Atoms tagged 0 stayed where the potentials put them, and those tagged 2 moved as one body. A threshold shift is the vacuum step of a blank, which is the same stack with a layer of HfO₂, less this stack's. The learned potential is poor for open 4f shells, so it melted Y in place of Eu, and only the DFT relaxation tells the two apart. There Eu is trivalent, with its 4f electrons held in the core, so their levels are left out of the gap. Our DFT code has no PAW file of Eu, Gd or Yb with 4f in the core, so VASP calculated these cells. The undoped ones are our DFT code's.", "check_against_measurements": "This method missed its check: for six elements, differences between mean shifts were 0.32 V off, where 0.25 was allowed and predicting no change gives 0.44. That supports a large change's direction, and not its size. The other quantities are unchecked. Measured with Al alone, in other stacks: +40 mV for each 10¹⁴/cm² (Suarez-Segovia et al., IEEE Electron Device Letters), and +0.12 V for 0.56 nm of its oxide (Zheng et al., IEEE Transactions on Electron Devices, 2022). No measured shift was compared for Eu.", "limits": "There is no silicon channel, gate metal or fixed charge, and the layer was put at the interface by hand. The potentials have no explicit long-range electrostatics. PET-MAD's energies favour large dipoles more than r²SCAN's do, so it probably exaggerates differences between layers. The slab's free faces can set its gap. The melt's height is fixed by an assumed volume for each oxide, which the added thickness mostly repeats.", "note": "This is one small glass. Its step scatters from glass to glass by 0.6 to 1.2 V, depending on the layer, so only the mean of many is a prediction. A state's shares are of its weight inside VASP's PAW spheres, and another division would give other shares.", "zero_of_the_shifts": "The blank only adds HfO₂ to HfO₂, which should shift nothing, yet its vacuum step lies 0.26 ± 0.05 V from that of the stack with no layer, for an unknown cause. So the zero of these shifts is unsure by about that much, and those from the blank were mostly more negative than the measured ones. This layer's mean shift is negative from the blank and positive from the stack with no layer, so the calculation doesn't show which way it moves a threshold.", "threshold_shift_of_all_cells_V": {"mean": -0.202, "standard_error": 0.072, "cells": 128, "mean_from_the_stack_with_no_layer": 0.062}, "r2SCAN": {"vacuum_step_hafnia_less_silica_eV": -1.024, "slab_gap_eV": 4.03, "highest_filled_state_shares": {"Si": 0.0, "O": 0.95, "Hf": 0.03, "Al": 0.0, "Eu": 0.02}, "lowest_empty_state_shares": {"Si": 0.0, "O": 0.13, "Hf": 0.81, "Al": 0.01, "Eu": 0.05}, "threshold_shift_V": -0.889, "largest_force_left_eV_per_angstrom": 0.076, "dopants": {"Al": {"effective_coordination_number": 4.83, "oxygen_bond_angstrom": 1.854, "share_of_its_oxygens_on_Si": 0.32, "share_of_its_oxygens_on_Hf": 0.63}, "Eu": {"effective_coordination_number": 4.85, "oxygen_bond_angstrom": 2.296, "share_of_its_oxygens_on_Si": 0.6, "share_of_its_oxygens_on_Hf": 0.4}}, "Si_O_Si_bridges": 43, "oxygens_on_one_Si": 11, "O_O_bonds": 0}, "structure_from_the_learned_potentials": {"cell_angstrom": [10.5, 10.5, 29.0], "elements": "Si Si O O O O Si Si O Si Si Si O O Si O O O O O Si Si Si O Si Si O O Si Si O Si O O O O O Si Si O O O O O O O O O O O Si O Si O O O Si O O O Si O O O O O O O O Si Si O O O O O O O O Hf Hf O Hf Hf O O Hf O O Hf Hf O O O Hf O O O O O O O Hf O O Hf Hf Hf Hf O O Hf Hf O O O Hf Hf O O O O O O Hf O O Hf Hf O O O O Hf O O Hf O O O Hf O Hf O Al O O O Eu O O O Eu O O Eu O Eu O Al Al O Al O", "tags": "01010001011101111101010101100000111011110001101110110101101000011001101012222211222222211221121212121111111222211221222111212212121221111122111111111111111111111111", "positions_angstrom": [[0.085, 1.847, 6.428], [0.929, 7.987, 9.471], [5.733, 1.923, 9.09], [2.075, 3.922, 14.963], [9.48, 2.924, 5.796], [9.494, 8.159, 6.368], [8.336, 3.964, 6.423], [1.945, 10.105, 13.746], [6.788, 7.422, 6.138], [3.07, 4.268, 11.082], [6.925, 0.939, 9.661], [7.117, 9.737, 12.035], [6.843, 3.628, 5.849], [3.952, 5.56, 10.748], [5.067, 6.705, 10.993], [1.398, 0.032, 15.246], [7.002, 8.48, 10.968], [2.493, 8.578, 13.807], [8.656, 5.58, 6.319], [10.042, 7.795, 12.904], [0.212, 9.227, 6.719], [0.029, 5.155, 10.537], [4.4, 2.756, 8.695], [9.24, 5.449, 11.512], [8.275, 7.118, 6.8], [7.924, 8.561, 9.564], [1.088, 8.696, 10.947], [4.267, 8.167, 5.356], [3.259, 9.254, 6.107], [3.869, 7.798, 8.475], [1.657, 8.867, 5.995], [5.261, 3.991, 6.11], [6.554, 4.91, 17.522], [6.479, 5.864, 11.209], [3.63, 3.558, 12.478], [4.216, 2.88, 5.485], [6.163, 9.704, 13.345], [8.013, 3.102, 14.126], [8.949, 7.436, 14.035], [3.477, 3.18, 9.946], [1.594, 2.156, 5.879], [10.28, 0.24, 6.232], [2.362, 7.375, 8.903], [4.898, 7.735, 9.737], [6.483, 0.595, 11.236], [8.092, 7.309, 8.42], [8.349, 1.716, 9.693], [8.708, 9.968, 12.315], [7.497, 3.929, 12.778], [3.715, 9.208, 7.677], [7.746, 5.426, 12.159], [9.368, 8.717, 10.284], [5.203, 6.975, 6.035], [7.777, 6.535, 13.351], [8.313, 3.641, 8.004], [7.28, 9.984, 8.941], [10.168, 9.074, 11.821], [0.012, 2.103, 8.029], [0.196, 6.484, 9.62], [4.516, 6.73, 7.475], [3.172, 1.799, 6.156], [5.078, 5.465, 5.41], [3.427, 1.845, 7.767], [1.5, 4.723, 11.203], [10.098, 3.767, 9.847], [3.462, 0.288, 5.599], [4.916, 3.97, 7.722], [2.833, 6.113, 13.702], [0.502, 10.143, 12.934], [9.313, 2.744, 8.897], [3.688, 7.514, 13.634], [0.502, 9.185, 8.337], [3.069, 0.536, 13.113], [4.353, 4.347, 21.831], [1.876, 2.592, 23.589], [4.685, 6.097, 23.642], [9.935, 2.59, 23.643], [1.876, 6.094, 23.589], [0.438, 7.114, 19.132], [7.342, 4.374, 19.418], [3.242, 9.594, 22.116], [7.125, 9.595, 23.587], [5.83, 7.843, 23.217], [0.579, 4.339, 23.218], [4.353, 0.845, 21.832], [1.825, 7.844, 21.63], [0.578, 7.84, 23.217], [8.171, 4.201, 15.311], [6.068, 9.853, 16.114], [0.581, 0.84, 23.218], [8.493, 9.593, 22.115], [10.341, 1.401, 16.866], [3.054, 5.896, 19.906], [9.605, 0.841, 21.831], [4.013, 9.806, 18.318], [7.075, 7.84, 21.63], [10.039, 9.222, 16.849], [1.876, 9.592, 23.589], [5.747, 9.708, 19.534], [7.127, 6.096, 23.59], [2.228, 8.889, 17.599], [7.961, 7.435, 18.2], [4.98, 5.919, 16.36], [7.702, 1.515, 17.694], [1.111, 5.277, 17.642], [9.64, 8.642, 18.703], [1.631, 1.173, 19.63], [3.242, 6.096, 22.116], [5.828, 0.843, 23.218], [4.684, 9.593, 23.642], [7.123, 2.592, 23.587], [2.39, 7.009, 18.322], [8.15, 5.697, 16.572], [9.936, 6.091, 23.64], [1.825, 4.343, 21.632], [8.251, 9.525, 19.924], [8.492, 2.59, 22.117], [8.492, 6.091, 22.115], [4.682, 2.596, 23.644], [9.077, 4.218, 18.022], [3.11, 2.675, 19.992], [0.322, 10.321, 19.041], [9.603, 4.339, 21.832], [5.854, 2.964, 19.688], [3.242, 2.595, 22.115], [7.075, 0.842, 21.631], [8.355, 2.5, 19.906], [5.827, 4.344, 23.219], [6.104, 1.25, 16.314], [7.072, 4.345, 21.633], [5.86, 5.805, 19.822], [1.825, 0.845, 21.631], [9.603, 7.842, 21.828], [6.454, 7.796, 19.5], [4.617, 7.753, 18.315], [3.97, 4.282, 17.586], [4.268, 4.279, 19.515], [4.85, 4.664, 14.911], [4.354, 7.845, 21.829], [9.935, 9.591, 23.642], [6.709, 1.07, 19.495], [8.771, 5.722, 20.036], [0.079, 4.918, 19.323], [3.054, 9.99, 19.979], [3.42, 4.468, 13.961], [8.22, 8.741, 14.662], [9.649, 6.576, 15.259], [5.089, 1.104, 18.054], [2.841, 2.667, 16.554], [4.576, 7.534, 12.29], [9.284, 2.162, 13.986], [4.772, 7.672, 14.829], [1.268, 5.857, 15.428], [3.017, 6.528, 16.475], [2.43, 0.868, 17.758], [4.908, 1.45, 13.196], [0.402, 2.816, 19.191], [9.649, 0.243, 14.825], [6.749, 6.914, 15.878], [6.388, 8.561, 14.936], [0.981, 10.32, 17.116], [6.79, 2.032, 14.498], [9.408, 2.279, 18.122], [4.363, 1.731, 15.366]]}, "structure_after_r2SCAN": {"cell_angstrom": [10.5, 10.5, 29.0], "elements": "Si Si O O O O Si Si O Si Si Si O O Si O O O O O Si Si Si O Si Si O O Si Si O Si O O O O O Si Si O O O O O O O O O O O Si O Si O O O Si O O O Si O O O O O O O O Si Si O O O O O O O O Hf Hf O Hf Hf O O Hf O O Hf Hf O O O Hf O O O O O O O Hf O O Hf Hf Hf Hf O O Hf Hf O O O Hf Hf O O O O O O Hf O O Hf Hf O O O O Hf O O Hf O O O Hf O Hf O Al O O O Eu O O O Eu O O Eu O Eu O Al Al O Al O", "tags": "01010001011101111101010101100000111011110001101110110101101000011001101012222211222222211221121212121111111222211221222111212212121221111122111111111111111111111111", "positions_angstrom": [[0.085, 1.847, 6.428], [0.928, 7.983, 9.446], [5.733, 1.923, 9.09], [2.167, 3.963, 14.811], [9.48, 2.924, 5.796], [9.494, 8.159, 6.368], [8.336, 3.964, 6.423], [1.968, 10.207, 13.583], [6.788, 7.422, 6.138], [3.104, 4.334, 11.019], [6.933, 0.936, 9.607], [7.131, 9.775, 11.987], [6.843, 3.628, 5.849], [3.994, 5.61, 10.64], [5.119, 6.741, 10.917], [1.409, 0.113, 15.073], [7.031, 8.507, 10.938], [2.504, 8.676, 13.597], [8.656, 5.58, 6.319], [10.05, 7.917, 12.866], [0.212, 9.227, 6.719], [0.045, 5.168, 10.501], [4.4, 2.756, 8.695], [9.292, 5.49, 11.51], [8.275, 7.118, 6.8], [7.937, 8.578, 9.532], [1.104, 8.696, 10.903], [4.267, 8.167, 5.356], [3.259, 9.254, 6.107], [3.869, 7.798, 8.475], [1.657, 8.867, 5.995], [5.261, 3.991, 6.11], [6.548, 5.084, 17.376], [6.533, 5.906, 11.074], [3.718, 3.662, 12.398], [4.216, 2.88, 5.485], [6.147, 9.764, 13.269], [8.127, 3.22, 13.983], [8.91, 7.568, 13.952], [3.484, 3.192, 9.931], [1.594, 2.156, 5.879], [10.28, 0.24, 6.232], [2.362, 7.375, 8.903], [4.936, 7.8, 9.691], [6.491, 0.605, 11.171], [8.092, 7.309, 8.42], [8.355, 1.702, 9.668], [8.719, 10.071, 12.227], [7.456, 3.996, 12.675], [3.715, 9.208, 7.677], [7.763, 5.494, 12.076], [9.384, 8.754, 10.238], [5.203, 6.975, 6.035], [7.775, 6.636, 13.234], [8.313, 3.641, 8.004], [7.284, 9.985, 8.884], [10.192, 9.153, 11.742], [0.012, 2.103, 8.029], [0.181, 6.487, 9.56], [4.516, 6.73, 7.475], [3.172, 1.799, 6.156], [5.078, 5.465, 5.41], [3.427, 1.845, 7.767], [1.533, 4.766, 11.131], [10.085, 3.773, 9.85], [3.462, 0.288, 5.599], [4.916, 3.97, 7.722], [2.862, 6.187, 13.537], [0.537, 10.282, 12.747], [9.313, 2.744, 8.897], [3.692, 7.601, 13.51], [0.502, 9.185, 8.337], [3.109, 0.641, 12.979], [4.365, 4.558, 21.583], [1.888, 2.803, 23.341], [4.697, 6.308, 23.395], [9.947, 2.8, 23.396], [1.888, 6.305, 23.342], [0.408, 7.244, 18.878], [7.349, 4.54, 19.214], [3.254, 9.804, 21.868], [7.137, 9.806, 23.34], [5.842, 8.054, 22.97], [0.591, 4.55, 22.97], [4.365, 1.056, 21.584], [1.837, 8.055, 21.382], [0.59, 8.051, 22.969], [8.152, 4.312, 15.177], [5.97, 9.926, 16.049], [0.593, 1.051, 22.971], [8.505, 9.804, 21.868], [10.334, 1.531, 16.689], [3.085, 6.123, 19.71], [9.617, 1.052, 21.583], [4.038, 9.953, 18.064], [7.087, 8.051, 21.382], [10.043, 9.348, 16.684], [1.888, 9.803, 23.341], [5.751, 9.875, 19.279], [7.139, 6.306, 23.342], [2.247, 9.025, 17.427], [7.948, 7.631, 18.042], [4.954, 6.17, 16.257], [7.725, 1.638, 17.518], [1.143, 5.37, 17.483], [9.633, 8.817, 18.517], [1.666, 1.323, 19.392], [3.254, 6.307, 21.868], [5.84, 1.054, 22.97], [4.696, 9.804, 23.395], [7.135, 2.803, 23.34], [2.35, 7.138, 18.106], [8.124, 5.823, 16.416], [9.948, 6.302, 23.393], [1.837, 4.554, 21.385], [8.278, 9.797, 19.706], [8.504, 2.801, 21.869], [8.504, 6.302, 21.868], [4.694, 2.807, 23.396], [9.078, 4.36, 17.825], [3.123, 2.878, 19.738], [0.361, 10.463, 18.851], [9.615, 4.55, 21.584], [5.864, 3.146, 19.468], [3.254, 2.806, 21.868], [7.087, 1.053, 21.384], [8.367, 2.681, 19.69], [5.839, 4.555, 22.971], [6.189, 1.318, 16.138], [7.084, 4.555, 21.385], [5.871, 5.991, 19.633], [1.837, 1.056, 21.383], [9.615, 8.053, 21.581], [6.426, 7.957, 19.282], [4.652, 7.878, 18.042], [3.983, 4.628, 17.461], [4.298, 4.5, 19.364], [4.898, 4.86, 14.837], [4.366, 8.056, 21.581], [9.947, 9.801, 23.395], [6.704, 1.23, 19.292], [8.776, 5.894, 19.806], [0.07, 5.056, 19.125], [3.109, 10.19, 19.748], [3.512, 4.579, 13.87], [8.18, 8.881, 14.546], [9.585, 6.698, 15.17], [5.087, 1.3, 17.821], [3.042, 2.85, 16.476], [4.655, 7.565, 12.218], [9.521, 2.495, 13.758], [4.737, 7.813, 14.731], [1.217, 5.887, 15.218], [2.952, 6.7, 16.249], [2.45, 0.979, 17.53], [4.969, 1.593, 12.976], [0.412, 2.962, 18.995], [9.636, 0.478, 14.604], [6.752, 7.068, 15.733], [6.362, 8.682, 14.839], [0.988, 10.444, 16.918], [7.113, 1.942, 14.379], [9.42, 2.425, 17.952], [4.559, 1.962, 15.144]]}, "run_times": ["melt and quench of 2 cells with the learned potential PET-MAD, 64 runs (164 atoms): 2,429 to 6,359 s each on 4 vCPUs (AMD EPYC, Intel Xeon).", "r²SCAN relaxation in VASP, 128 runs (164 atoms): 1,006 to 4,947 s each on 16 vCPUs (AMD EPYC, Intel Xeon).", "HSE06 single point in VASP, 4 runs (164 atoms): 1,212 to 1,855 s each on 16 vCPUs (AMD EPYC)."]}